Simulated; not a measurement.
{"formula": "Y4Pt2Zn", "space_group": "R-3m", "property": "Bader charges", "method": {"name": "r²SCAN, with Bader's analysis of the density", "program": "our DFT code", "known_error": "In our tests on over 100 crystals, our DFT code's and VASP's mean charges of an element differed by 0.01 e in the median, and by about 0.3 e at most, in perchlorates, where our DFT code's match a calculation with all the electrons."}, "notes": ["A Bader charge is not an oxidation state: in a salt it's usually smaller, and in an alloy it also counts how the atoms share the space.", "Our own script averages the atoms' charges, and gives any maximum of the density on a bond between two like atoms of a non-metal or metalloid to those atoms.", "Electrons between the atoms, as in an electride, count as an atom's unless the density has a maximum there.", "The values leave out spin–orbit coupling."], "structure": {"cell": {"a": 4.91, "c": 24.081}, "sites": [["Y", "6c", 0, 0, 0.1268], ["Y", "6c", 0, 0, 0.3778], ["Pt", "6c", 0, 0, 0.2492], ["Zn", "3a", 0, 0, 0]], "relaxed_in": "r²SCAN", "starting_structure": "a calculated one from the Alexandria database"}, "values": {"mean_charges_e": {"Y": 1.6, "Pt": -2.69, "Zn": -1.0}, "mean_basin_volumes_Å3": {"Y": 17.0, "Pt": 38.4, "Zn": 22.7}}, "ground_state": {"method": "r²SCAN", "program": "our DFT code", "energy_above_hull_meV_per_atom": 46, "magnetic_order": "none"}, "run_times": {"this_property": ["Our DFT code, r²SCAN single point with Bader charges (7 atoms, 500 k-points): 15 s on 4 vCPUs (AMD EPYC)."]}}